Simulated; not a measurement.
{"formula": "Y3Co2Ni7", "space_group": "R-3m", "property": "relaxed structure and formation energy", "method": {"name": "r²SCAN", "program": "dft", "known_error": "On magnetic metals in our tests, it missed measured formation enthalpies by 0.08 eV per atom and volumes by 2% on average. Its competing phases and elements may have used any of our builds. Put on one zero, their energies agreed within 0.13 meV per atom in nine of ten, but about one magnetic run in fifty ended in another state."}, "notes": ["A learned potential took the relaxation's first steps, and DFT finished it. No distortion of lower symmetry was looked for, except any that an order of spins or orbitals brings, so the crystal may be unstable against one.", "The hull is built from a list of measured and predicted phases of these elements, in the same method. Most of those were relaxed by a learned potential and then loosely by DFT, which in a few left the potential's cell as it was.", "In our tests the cohesive energies of 22 transition metals missed by 0.4 eV per atom on average, and a compound carries its elements' errors in proportion.", "The states at the Fermi level are averaged over about 0.1 eV.", "A label such as Y1 counts that element's sites, in the structure's order.", "The formation energy is relative to hcp Y (ferromagnetic in r²SCAN, unlike the real metal; the moments lower that metal by about 40 meV per Y atom), ferromagnetic fcc Co (lower in r²SCAN than its usual form) and ferromagnetic fcc Ni.", "Our list of phases has no other structure of this formula, so none was compared.", "r²SCAN puts the magnetic metals Cr, Fe and Co too low in energy beside many of their compounds, so one that has been made can seem unstable, most of all where that element is among its competing phases. In our tests, the formation energies of CoSb, Co₂P, Zr₂Co, HfCo₂, FeGe, FeSi and Cr₃Si lay about 0.1 to 0.2 eV per atom above measured ones, but those of Pt's alloys with Cr or Fe (CrPt₃, FePt, FePt₃ and Fe₃Pt) lay about as far below.", "r²SCAN can give a metal moments that are too large, or that the real one lacks, and can choose the wrong order."], "values": {"formation_energy_eV_per_atom": -0.276, "energy_above_hull_meV_per_atom": 31, "cohesive_energy_eV_per_atom": 4.81, "band_gap_eV": 0.0, "states_at_fermi_level_per_eV_per_atom": 0.72, "unenhanced_sommerfeld_coefficient_mJ_per_K2_per_mol_of_atoms": 1.71, "density_g_per_cm3": 7.72, "volume_Å3_per_atom": 14.26, "magnetic_order": "ferromagnetic", "kind_of_order_is_decided_in_this_method": true, "net_moment_μB_per_formula_unit": 4.6, "dimensions_of_bonding": 3, "is_polar": false, "nearest_neighbours_Å": {"Co–Ni": 2.39, "Ni–Ni": 2.46, "Y–Ni": 2.84, "Y–Co": 2.86}, "neighbours": {"Y1": "6 Co at 2.86 Å, 12 Ni at 3.16 Å and 2 Y at 3.36 Å", "Y2": "12 Ni (6 at 2.84, 3 at 2.94 and 3 at 3.11 Å) and 4 Y (3 at 3.16 and 1 at 3.36 Å)", "Co": "6 Ni (3 at 2.39 and 3 at 2.47 Å), 3 Y at 2.86 Å and 3 Co at 2.86 Å", "Ni1": "6 Ni at 2.52 Å and 6 Y at 2.94 Å [icosahedron]", "Ni2": "2 Co at 2.39 and 2.47 Å, 5 Ni (2 at 2.46, 2 at 2.48 and 1 at 2.52 Å) and 5 Y (2 at 2.84, 1 at 3.11 and 2 at 3.16 Å) [icosahedron]"}, "lowest_mixture_of_other_formulas": [{"formula": "Y15Ni32", "space_group": "F-43m", "share_of_atoms": 0.438, "formation_energy_eV_per_atom": -0.371, "structure_is_from": "the Materials Project"}, {"formula": "YNi3", "space_group": "R-3m", "share_of_atoms": 0.38, "formation_energy_eV_per_atom": -0.349, "structure_is_from": "the Materials Project"}, {"formula": "YCo11", "space_group": "I4_1/amd", "share_of_atoms": 0.182, "formation_energy_eV_per_atom": -0.06, "structure_is_from": "our own calculations"}], "energy_above_that_mixture_meV_per_atom": 31}, "structure": {"cell": {"a": 4.946, "c": 24.238}, "sites": [["Y", "3a", 0, 0, 0], ["Y", "6c", 0, 0, 0.1385], ["Co", "6c", 0, 0, 0.3311], ["Ni", "3b", 0, 0, 0.5], ["Ni", "18h", 0.1674, 0.8326, 0.2523]], "relaxed_in": "r²SCAN", "before_relaxation": {"source": "a calculated one from the Alexandria database", "space_group": "R-3m", "cell": {"a": 4.974, "c": 24.475}, "sites": [["Y", "3a", 0, 0, 0], ["Y", "6c", 0, 0, 0.1385], ["Co", "6c", 0, 0, 0.3328], ["Ni", "3b", 0, 0, 0.5], ["Ni", "18h", 0.1666, 0.8334, 0.2522]]}}, "notes_on_the_results": {"notes": ["The relaxed crystal is itself among the listed phases, one from Alexandria."]}, "run_times": {"relaxation_and_ground_state": ["The learned potential PET-OMat, first guess at the structure, which DFT may not use (12 atoms): 13 s on 4 vCPUs (AMD EPYC).", "r²SCAN single point (12 atoms, 64 k-points, spin-polarised): 27 s on 4 vCPUs (Intel Xeon).", "r²SCAN relaxation, 2 runs (spin-polarised): 58 s (24 atoms, 120 k-points, 7 steps) and 61 s (12 atoms, 256 k-points, 12 steps) on 16 vCPUs.", "r²SCAN single point, 4 runs (12 atoms, 256 k-points, light settings): from 10 s to 39 s (spin-polarised) on 4 vCPUs, summing to 1.7 min.", "r²SCAN single point, 11 runs (spin-polarised): from 12 s (12 atoms, 500 k-points) to 1.8 min (48 atoms, 64 k-points, light settings) on 16 vCPUs, summing to 6.5 min.", "r²SCAN single point with band energies (12 atoms, 512 k-points, bands at 150 k-points, spin-polarised): 27 s on 16 vCPUs (AMD EPYC).", "Together these used 2.6 vCPU-hours."]}}